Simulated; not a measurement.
{"formula": "BeSe", "space_group": "F-43m", "property": "point defect", "of": {"defect": "interstitial Be"}, "method": {"name": "r²SCAN supercell at one k-point, searched from several starting structures in PBEsol, corrected for its size, and set against HSE06's band edges", "program": "VASP 6.6.1, with our DFT code for the band edges and the permittivity, and pydefect 0.10.1 for the correction", "known_error": "This sort of defect wasn't checked systematically, but donors' levels deeper than 0.1 eV were 0.4 eV from measured ones on average, and anion vacancies' 0.6 eV; formation energies were 0.5 eV off for Schottky and Frenkel pairs, nearly all in halides, and a like calculation of neutral oxygen vacancies was 0.8 eV off."}, "notes": ["Each charge's spin was chosen in PBEsol, at a k-point that splits degenerate levels, so a higher one may be the true one. Only the nearest neighbours are listed, so longer bonds may be left out.", "The remaining notes are on the crystal's structure and ground state.", "The gap in r²SCAN is typically 20 to 30% too narrow, by our tests."], "caution": "Some of these results are doubtful; see the notes after them.", "structure": {"cell": {"a": 5.162}, "sites": [["Be", "4a", 0, 0, 0], ["Se", "4c", 0.25, 0.25, 0.25]], "relaxed_in": "r²SCAN", "starting_structure": "a calculated one from the Materials Project"}, "values": {"stable_charges": null, "transition_levels": null, "formation_energy_with_fermi_level_at_valence_band_top_eV": null, "formation_energy_with_fermi_level_in_mid_gap_eV": null}, "ground_state": {"method": "r²SCAN", "program": "our DFT code", "energy_above_hull_meV_per_atom": 0, "magnetic_order": "none"}, "notes_on_the_results": {"notes": ["Charges from +2 to −2 were calculated, in a supercell of 54 atoms whose images lie 11.0 Å apart. There, at one mean-value k-point, away from Γ, VASP relaxed 13 defect structures with PBEsol, and then, with r²SCAN, the best at each charge that the defect held. A relaxation stops, often at its first step in the second functional, once it is predicted to gain under 4 meV more in the first or 8 meV in the second, and that gain is counted. One that runs out of steps may have up to 50 meV left. The size correction (after Kumagai and Oba) uses a static permittivity of 7.5.", "The band edges are HSE06's, by our DFT code, 3.5 eV apart. Aligned by the mean electrostatic potential, HSE06's valence-band top lies 0.33 eV below r²SCAN's, and its conduction-band bottom 0.04 eV above r²SCAN's, whose gap is 3.12 eV with the supercell's settings. Unless it is said below, a deep level stays put while those edges move, so its depth changes by that edge's shift.", "The defect's levels aren't settled, since at a charge of 0 the whole cell rearranged. Started from the same rearrangement, the perfect supercell gains nothing that matters in PBEsol, so the rearrangement is the defect's own, and reaches too far for this cell.", "The study goes on without counting those runs of the defect, so none of the numbers below is settled. As the Fermi level rises through the gap, the defect's charge goes from +2 to 0, then −2. (+2/0) lies 2.34 eV above the valence-band top and 1.15 eV below the conduction-band bottom. It takes more than one electron at once, but there the charge +1 lies 0.02 eV higher, so near that a negative U isn't shown. (0/−2) lies 3.30 eV above the valence-band top and 0.19 eV below the conduction-band bottom. It takes more than one electron at once (negative U), and there the charge −1 lies 0.74 eV higher.", "At a charge of +2, it has 4 Se at 2.22 Å and 1 Be at 2.69 Å. At a charge of 0, it has 4 Be at 2.08 to 2.24 Å and 3 Se at 2.20 to 2.23 Å, and one Be atom has moved 1.1 Å towards it. At a charge of −2, it has 3 Be at 2.09 to 2.18 Å and 3 Se at 2.12 to 2.27 Å, and one Be atom has moved 1.2 Å away from it.", "Formation energy, not settled: 3.09 eV with the Fermi level in mid-gap (−0.40 eV at the valence-band top and 3.90 eV at the conduction-band bottom), under the conditions of growth that favour the defect most, with a chemical potential, counted from the element at 0 K, of 0.00 eV for Be, in equilibrium with elemental Be. Under the conditions that favour it least, it costs 1.88 eV more. Where the energy is below zero, the defect would form until it had moved the Fermi level.", "At a charge of 0 the defect can capture a hole from the valence-band top, which frees 2.32 eV. Its luminescence isn't settled, since its levels aren't, so these numbers are only for information. The atoms then move, by 6.3 amu^½ Å in mass-weighted distance, and give 0.83 eV to phonons, so the emission peaks at 1.49 eV. Of that relaxation, 0.13 eV is the correction for the cell's size, mostly for the ions' polarisation beyond it. The motion and its forces are only those within the cell. By the forces that set off that motion, the phonons' mean energy is 53 meV, and so the Huang–Rhys factor is 16. That makes the band 0.50 eV wide at half its height in the cold, and 0.56 eV at 300 K. The two states' parabolas cross 0.67 eV up, which is the classical barrier to capture without light. Any error in HSE06's gap passes into these energies. This capture is at the level (+1/0), 2.32 eV above the valence-band top and 1.17 eV below the conduction-band bottom. That isn't among the levels above, since the state at a charge of +1 misses being stable by 0.02 eV where it comes nearest. In that state, with one unpaired electron and 55% of the atoms' spin on four Be, it has 4 Se at 2.20 to 2.24 Å and 6 Be at 2.61 to 2.66 Å.", "At a charge of 0 and −2 at least one starting structure didn't settle, or rearranged the whole cell, and is left out. That near the conduction-band bottom, and at so high a charge, (0/−2) may not lie in the gap at all, given the error of the correction for the cell's size.", "These further numbers aren't settled. Another state at a charge of 0 isn't counted, since the whole cell rearranged. If it is counted, then by r²SCAN's own states, at +2, +1, 0, −1 and −2, (+2/0) lies 1.64 eV below the conduction-band bottom."]}, "run_times": {"this_property": ["Our DFT code, r²SCAN single point (2 atoms, 7×7×7 k-mesh): 6 s on 4 vCPUs (Intel Xeon).", "Our DFT code, HSE06 single point with band energies (2 atoms, 5×5×5 k-mesh, bands at 2 k-points): 7 s on 16 vCPUs (Intel Xeon).", "Our DFT code, r²SCAN single point with band energies (2 atoms, 8×8×8 k-mesh, bands at 4 k-points): 5 s on 4 vCPUs (Intel Xeon).", "Our DFT code, r²SCAN DFPT Γ-point phonons, permittivity and Born charges with their ground state (2 atoms, 7×7×7 k-mesh, 7×7×7 k-mesh for the density and further k-points of its own for the field's response): 4 s on 4 vCPUs (AMD EPYC).", "pydefect, finite-size charge corrections, 16 runs: 1 to 3 s each on 4 vCPUs (AMD EPYC), summing to 30 s.", "Its runs, timed or not, include those on the perfect crystal, and any on an element, but not those behind its hull of competing phases."]}}